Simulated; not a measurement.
{"material": "amorphous Sb₂₄Te₇₆", "family": "selector and phase-change alloys", "design": {"base": "Te", "second": "Sb", "second_percent": 24, "third": null, "third_percent": 0, "fourth": null, "fourth_percent": 0}, "nominal_atomic_percent": {"Sb": 24.0, "Te": 76.0}, "method": "One cell of this glass. A learned potential (a NEP) made a melt of about 100 atoms at 1400 K. The DFT code then cooled it on r²SCAN+rVV10's own forces, from 1200 to 300 K at 14 K/ps under 0.3 GPa, at Γ, with large-core PAW datasets, a cutoff of 300 eV, a smearing of 0.15 eV, steps of 12 fs and a loose convergence of the electrons. It then relaxed the atoms and the volume at 0 K, with its usual datasets. One cell's values scatter about the glass's. The load was chosen to bring six trial glasses near their measured densities when a learned potential cooled them. So fast a quench leaves more disorder than a real glass has, and the composition may really crystallise or unmix. The DFT code calculated the cells in r²SCAN+rVV10 at Γ, without spin. A cell counts as relaxed if no force is over 0.15 eV/Å. A learned potential proposes how the ions follow a strain or a field, and directions in which it slides are pinned. That can leave one cell's modulus a fifth too high. The moduli are Voigt's averages, an upper bound. Neighbours are counted within 0.4 Å of the sum of their covalent radii but not across four-membered rings, and their means are over the atoms. The mean bond length averages each kind of bond's median. The formation energy is from the elements' crystals, in the same build and at the same cutoff but on their own k-meshes, with no correction. The electrons' responses are plain r²SCAN's. ε∞ and the Born charges are by perturbation theory, on a shifted 2×2×2 mesh. The spectrum is the DFT code's, of independent electrons on a 2×2×2 mesh, with the empty bands raised by HSE06's shift. Tauc's line is fitted where α is 100,000 to 400,000 per cm. The index is at 1550 nm, from that spectrum alone. The index leaves out the defects' absorption, below the Tauc gap or under 0.25 eV in r²SCAN. From that cut up to the foot of the range of Tauc's fit, or to 0.2 eV above the cut if that is higher, ε₂ is capped by a curve of Tauc's form, (1 − cut/E)², which is scaled to meet the spectrum there, so that ε₂ falls to zero with no step. That shape is a choice. The cut, and the share of ε₂ that the cap keeps, are the whole glass's. A nearly gapless cell's index can be a fifth from the others'. In plain r²SCAN this cell's gap is 0.78 eV at Γ, but 0.50 eV on the spectrum's mesh, so a gap at Γ overstates its band gap.", "check_against_measurements": "None of these values has been checked against measurements.", "atoms_in_the_cell": {"Sb": 24, "Te": 76}, "density_g_per_cm3": 5.685, "youngs_modulus_gpa": null, "mean_coordination": 2.34, "mean_bond_length_angstrom": 2.836, "formation_energy_ev_per_atom": 0.06, "static_dielectric_constant": 34.735, "refractive_index": 4.46, "tauc_gap_ev": 0.777, "bulk_modulus_gpa": null, "shear_modulus_gpa": null, "electronic_dielectric_constant": 17.507, "hse06_gap_between_levels_at_gamma_ev": 1.075, "failures": [], "structure_relaxed_by_dft": {"cubic_cell_side_angstrom": 15.447, "positions_angstrom": {"Sb": [[2.039, 5.221, 3.275], [9.004, 10.441, 1.066], [1.02, 3.335, 12.882], [8.845, 4.196, 8.854], [8.183, 12.853, 4.136], [11.878, 3.516, 2.125], [0.428, 12.419, 4.652], [11.876, 1.429, 5.544], [10.842, 12.629, 7.268], [12.627, 1.666, 12.133], [1.776, 14.882, 10.724], [13.411, 5.695, 10.05], [7.051, 14.893, 12.799], [5.491, 14.876, 7.75], [5.422, 6.053, 9.41], [14.201, 10.458, 10.305], [3.947, 1.889, 0.472], [9.657, 0.402, 1.998], [8.662, 2.606, 11.272], [14.029, 15.42, 15.414], [7.433, 12.02, 12.789], [4.145, 14.914, 3.507], [5.584, 8.64, 2.373], [12.174, 8.053, 1.362]], "Te": [[10.784, 12.42, 10.077], [15.18, 3.494, 3.683], [14.044, 0.128, 8.367], [7.159, 8.41, 15.429], [14.498, 2.797, 14.909], [11.546, 3.584, 8.271], [13.76, 11.028, 2.333], [0.743, 9.171, 8.808], [4.051, 2.318, 3.297], [5.917, 3.213, 11.108], [12.25, 0.059, 3.036], [1.112, 14.638, 1.124], [5.127, 11.101, 14.193], [1.382, 12.457, 12.173], [11.921, 11.264, 13.743], [9.236, 7.179, 6.746], [14.145, 12.03, 15.186], [8.246, 0.003, 10.264], [2.658, 1.02, 12.925], [4.441, 14.091, 10.309], [9.86, 14.851, 13.299], [0.032, 6.53, 11.993], [6.428, 4.848, 4.747], [14.716, 9.049, 12.843], [5.254, 14.797, 0.788], [13.594, 13.055, 7.14], [6.322, 2.118, 7.815], [6.751, 15.226, 4.628], [3.886, 6.657, 14.886], [11.249, 11.845, 3.319], [9.821, 15.223, 6.628], [11.938, 8.352, 13.401], [10.445, 2.27, 0.052], [6.034, 7.666, 11.672], [9.992, 3.138, 4.279], [5.467, 5.72, 2.262], [12.515, 5.46, 12.875], [3.388, 13.264, 14.158], [9.147, 6.536, 10.491], [6.713, 11.901, 1.924], [4.701, 11.945, 6.473], [12.124, 5.556, 6.243], [2.581, 11.601, 2.942], [6.625, 7.389, 5.886], [3.017, 0.264, 6.604], [13.059, 7.946, 4.22], [3.337, 9.927, 5.06], [10.304, 13.653, 0.279], [6.809, 11.568, 10.097], [12.572, 8.5, 9.16], [2.833, 5.479, 10.454], [3.017, 8.841, 1.021], [0.349, 15.102, 3.779], [14.669, 2.718, 10.447], [10.34, 9.398, 5.037], [7.314, 11.088, 6.163], [1.706, 13.345, 7.148], [6.604, 2.658, 15.343], [9.204, 10.147, 9.859], [4.193, 3.96, 6.837], [1.995, 4.676, 15.436], [2.665, 6.339, 5.759], [11.638, 0.22, 9.815], [4.687, 8.498, 8.022], [14.751, 5.873, 7.119], [3.144, 10.127, 9.865], [0.294, 7.566, 3.031], [14.1, 14.784, 12.686], [6.217, 4.683, 13.511], [0.114, 3.294, 6.376], [2.565, 3.042, 9.061], [9.677, 5.772, 13.139], [10.559, 5.732, 0.995], [8.833, 8.323, 2.902], [14.612, 6.837, 0.587], [3.34, 8.294, 12.14]]}}, "notes_on_the_results": {"why_null": "Values of youngs_modulus_gpa, bulk_modulus_gpa and shear_modulus_gpa that aren't known to be sound are left out."}, "run_times": ["melt and quench on a learned NEP in LAMMPS, and an anneal on PET-MAD-S 1.6, of which only 4 hot melts are used here, 6 runs (100 atoms): 1,044 to 1,622 s each on 4 vCPUs (AMD EPYC).", "r²SCAN+rVV10 dynamics in the DFT code, for one of a quench's four stages, 16 runs (100 atoms): 2,402 to 10,205 s each on 16 vCPUs (AMD EPYC, Intel Xeon).", "r²SCAN+rVV10 relaxation, 4 runs (100 atoms): 96 to 451 s each on 8 vCPUs (AMD EPYC, Intel Xeon).", "r²SCAN+rVV10 elastic constants in the DFT code, with the ions' moves proposed by the learned potential PET-MAD-S 1.6, 4 runs (100 atoms): 241 to 553 s each on 16 vCPUs (AMD EPYC, Intel Xeon).", "r²SCAN optical spectrum and HSE06 levels in the DFT code, 4 runs (100 atoms): 190 to 522 s each on 16 vCPUs (Intel Xeon).", "r²SCAN response to a field in the DFT code, 4 runs (100 atoms): 813 to 1,575 s each on 16 vCPUs (Intel Xeon).", "r²SCAN+rVV10 force constants in the DFT code, along moves proposed by the learned potential PET-MAD-S 1.6, 4 runs (100 atoms): 143 to 424 s each on 16 vCPUs (AMD EPYC, Intel Xeon)."]}